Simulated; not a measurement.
{"formula": "Ni7Ir3Si4", "space_group": "C2/m", "property": "plasma frequency and Fermi velocity", "method": {"name": "r²SCAN", "program": "The DFT code and BoltzTraP2 26.3.1", "known_error": "In our tests on 28 metals, its plasma frequencies missed the measured ones by 13% in the median and were mostly too high, most of all in the magnets Fe and FeSn, at 1.7 and 2.6 times the measured."}, "notes": ["BoltzTraP2 interpolated the bands from 952 irreducible k-points. The sums over the Fermi surface are at 300 K, without spin–orbit coupling. The plasma frequency is Drude's, unscreened. All electrons are taken to have one mean free path λ, which isn't calculated. Correlations that make electrons heavier are left out."], "values": {"plasma_frequency_eV": 3.22, "rms_fermi_velocity_1e5_m_per_s": 2.85, "resistivity_times_mean_free_path_1e-16_ohm_m2": 15.0, "lowest_plasma_frequency_eV": 2.19, "highest_plasma_frequency_eV": 4.18, "resistivity_times_mean_free_path_along_best_axis_1e-16_ohm_m2": 9.82, "resistivity_times_mean_free_path_along_worst_axis_1e-16_ohm_m2": 25.6}, "structure": {"cell": {"a": 12.358, "b": 3.848, "c": 9.206, "beta": 132.21}, "sites": [["Ni", "2a", 0, 0, 0], ["Ni", "4i", 0.1731, 0, 0.8925], ["Ni", "4i", 0.3488, 0, 0.513], ["Ni", "4i", 0.447, 0, 0.1187], ["Ir", "2c", 0, 0, 0.5], ["Ir", "4i", 0.3015, 0, 0.7547], ["Si", "4i", 0.0889, 0, 0.3145], ["Si", "4i", 0.3205, 0, 0.2396]], "relaxed_in": "r²SCAN", "starting_structure": "a calculated one from the Alexandria database"}, "ground_state": {"method": "r²SCAN", "program": "dft", "energy_above_hull_meV_per_atom": 101, "magnetic_order": "none"}, "notes_on_the_results": {"notes": ["The plasma frequency is 4.18 eV along b, 2.97 at 12° from the normal to the ab plane and 2.19 at 12° from a, with a root mean square of 3.22. On their own k-mesh, these sums have 0.57 states per eV and atom at the Fermi level.", "The resistivity times λ is 9.82 × 10⁻¹⁶ Ω m² along b, 16.7 at 6° from the normal to the ab plane and 25.6 at 6° from a, with a harmonic mean of 15.0."]}, "run_times": {"this_property": ["r²SCAN single point with band energies, 6 runs (14 atoms, 300 k-points): from 28 s (bands at 476 k-points) to 55 s (bands at 320 k-points) on 16 vCPUs (Intel Xeon), summing to 3.8 min.", "BoltzTraP2, band interpolation and Boltzmann transport, 3 runs (14 atoms, 9 bands): from 3 s (134 irreducible k-points) to 9 s (952 irreducible k-points) on 4 vCPUs (Intel Xeon), summing to 16 s.", "Together these used 61 vCPU-minutes."]}}